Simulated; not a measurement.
{"formula": "YO(NO3)", "space_group": "Aem2", "property": "Bader charges", "method": {"name": "r²SCAN+rVV10, with Bader's analysis of the density", "program": "our DFT code", "known_error": "In our tests on over 100 crystals, our DFT code's and VASP's mean charges of an element differed by 0.01 e in the median, and by about 0.3 e at most, in perchlorates, where our DFT code's match a calculation with all the electrons."}, "notes": ["Sites are numbered by element in the order of the structure's list, and are given only where an element's atoms differ by 0.05 e or more.", "A Bader charge is not an oxidation state: in a salt it's usually smaller, and in an alloy it also counts how the atoms share the space.", "Our own script averages the atoms' charges, and gives any maximum of the density on a bond between two like atoms of a non-metal or metalloid to those atoms.", "The remaining notes are on the crystal's structure and ground state.", "The gap in r²SCAN+rVV10 is typically 20 to 30% too narrow, by our tests."], "values": {"mean_charges_e": {"Y": 2.26, "N": 0.92, "O": -0.79}, "charges_of_unlike_sites_e": {"O1": -1.42, "O2": -0.38, "O3": -0.69}, "mean_basin_volumes_Å3": {"Y": 12.6, "N": 5.5, "O": 13.4}}, "structure": {"cell": {"a": 9.506, "b": 5.438, "c": 5.556}, "sites": [["Y", "4c", 0.119, 0.25, 0], ["N", "4c", 0.3471, 0.25, 0.3724], ["O", "4a", 0, 0, 0.2408], ["O", "4c", 0.452, 0.25, 0.489], ["O", "8d", 0.2851, 0.0518, 0.3019]], "relaxed_in": "r²SCAN+rVV10", "starting_structure": "a calculated one from the Alexandria database"}, "ground_state": {"method": "r²SCAN+rVV10", "program": "our DFT code", "energy_above_hull_meV_per_atom": 34, "magnetic_order": "none"}, "notes_on_the_results": {"notes": ["The remaining notes are on the crystal's structure and ground state.", "The crystal lies 34 meV per atom above another structure of this formula, one from Alexandria in space group Pcca."]}, "run_times": {"this_property": ["Our DFT code, r²SCAN+rVV10 single point with Bader charges (12 atoms, 256 k-points): 21 s on 4 vCPUs (AMD EPYC)."]}}